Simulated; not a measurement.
{"formula": "Mg4Zr3", "space_group": "I4/mmm", "property": "plasma frequency and Fermi velocity", "method": {"name": "r²SCAN", "program": "The DFT code and BoltzTraP2 26.3.1", "known_error": "In our tests on 28 metals, its plasma frequencies missed the measured ones by 13% in the median and were mostly too high, most of all in the magnets Fe and FeSn, at 1.7 and 2.6 times the measured."}, "notes": ["BoltzTraP2 interpolated the bands from 132 irreducible k-points. The sums over the Fermi surface are at 300 K, without spin–orbit coupling. The plasma frequency is Drude's, unscreened. All electrons are taken to have one mean free path λ, which isn't calculated. Correlations that make electrons heavier are left out.", "These are the figures of the magnetic order that is given, and can change much with that order.", "The remaining notes are on the crystal's structure and ground state.", "r²SCAN can give a metal moments that are too large, or that the real one lacks, and can choose the wrong order."], "caution": "The crystal's structure or ground state is in some doubt; see the notes after the results.", "values": {"plasma_frequency_eV": 3.65, "rms_fermi_velocity_1e5_m_per_s": 4.37, "resistivity_times_mean_free_path_1e-16_ohm_m2": 17.7, "lowest_plasma_frequency_eV": 1.85, "highest_plasma_frequency_eV": 4.27, "resistivity_times_mean_free_path_along_best_axis_1e-16_ohm_m2": 13.1, "resistivity_times_mean_free_path_along_worst_axis_1e-16_ohm_m2": 61.5, "spin_polarisation_of_current_percent": -1}, "structure": {"cell": {"a": 3.162, "c": 31.581}, "sites": [["Mg", "4e", 0, 0, 0.14], ["Mg", "4e", 0, 0, 0.4293], ["Zr", "2a", 0, 0, 0], ["Zr", "4e", 0, 0, 0.2856]], "relaxed_in": "r²SCAN", "starting_structure": "a calculated one from the Alexandria database"}, "ground_state": {"method": "r²SCAN", "program": "dft", "energy_above_hull_meV_per_atom": 11, "magnetic_order": "ferromagnetic", "kind_of_order_is_decided_in_this_method": false}, "notes_on_the_results": {"notes": ["The plasma frequency is 4.27 eV in the ab plane and 1.85 along c, with a root mean square of 3.65.", "The resistivity times λ is 13.1 × 10⁻¹⁶ Ω m² in the ab plane and 61.5 along c, with a harmonic mean of 17.7.", "The mean plasma frequency is 2.56 eV for the majority spin and 2.60 eV for the minority spin, which add in squares. In these sums the two spins have 0.27 and 0.33 states per eV and atom, with root-mean-square velocities of 4.56 and 4.22 × 10⁵ m/s. With one relaxation time, the current's spin polarisation is 1%, in favour of the minority spin.", "The remaining notes are on the crystal's structure and ground state.", "The magnetic order is undecided, since the lowest states are too close to rank with confidence."]}, "run_times": {"this_property": ["r²SCAN single point with band energies, 3 runs (7 atoms, 576 k-points, spin-polarised): from 13 s (bands at 63 k-points) to 17 s (bands at 320 k-points) on 16 vCPUs (AMD EPYC), summing to 47 s.", "BoltzTraP2, band interpolation and Boltzmann transport, 2 runs (7 atoms, 12 bands): 5 s (63 irreducible k-points) and 6 s (132 irreducible k-points) on 4 vCPUs (Intel Xeon).", "Together these used 13 vCPU-minutes."]}}